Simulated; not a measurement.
{"formula": "Cs2Zn3I8", "space_group": "Cm", "property": "relaxed structure and formation energy", "method": {"name": "r²SCAN+rVV10", "program": "our DFT code"}, "notes": ["A learned potential took the relaxation's first steps, and DFT finished it. No distortion of lower symmetry was looked for, except any that an order of spins or orbitals brings, so the crystal may be unstable against one.", "The values with spin–orbit coupling rest on a further run, with no atom moved. All the others leave it out. In our tests on six compounds, our DFT code and VASP differed by 0.01 eV per atom on average in the coupling's effect on the formation energy.", "The hull is built from a list of measured and predicted phases of these elements, in the same method. Most of those were relaxed by a learned potential and then loosely by DFT, which in a few left the potential's cell as it was.", "A label such as Zn1 counts that element's sites, in the structure's order.", "The formation energy is relative to bcc Cs, hcp Zn and solid I₂.", "The gap of a halide in r²SCAN+rVV10 is typically 25 to 35% too narrow, by our tests.", "With spin–orbit coupling a gap in r²SCAN+rVV10 is usually too narrow, so it needn't be nearer the real one than the gap without."], "caution": "Some of these results are doubtful; see the notes after them.", "values": {"formation_energy_eV_per_atom": -1.041, "energy_above_hull_meV_per_atom": 3, "cohesive_energy_eV_per_atom": 2.44, "band_gap_eV": 3.33, "gap_is_direct": true, "least_direct_gap_eV": 3.33, "density_g_per_cm3": 4.62, "volume_Å3_per_atom": 40.88, "magnetic_order": "none", "formation_energy_with_spin_orbit_eV_per_atom": -1.026, "band_gap_with_spin_orbit_eV": 3.05, "least_direct_gap_with_spin_orbit_eV": 3.05, "dimensions_of_bonding": 3, "is_polar": true, "nearest_neighbours_Å": {"Zn–I": 2.53, "Cs–I": 3.88}, "neighbours": {"Cs": "9 I at 3.88 to 4.25 Å [1 more I at 4.99 Å]", "Zn1 and Zn2": "4 I at 2.53 to 2.70 Å [ZnI₄ tetrahedron, angles 100 to 118°]", "I1 and I2": "1 Zn at 2.55 Å and 2 Cs at 3.88 to 3.89 Å", "I3 and I4": "2 Zn at 2.63 to 2.70 Å (104 to 106° apart) and 2 Cs at 4.02 to 4.25 Å", "I5": "1 Zn at 2.53 Å and 3 Cs (1 at 3.88, 1 at 3.89 and 1 at 3.98 Å)"}, "lowest_mixture_of_other_formulas": [{"formula": "Cs2ZnI4", "space_group": "P2_1/m", "share_of_atoms": 0.538, "formation_energy_eV_per_atom": -1.361, "structure_is_by_analogy": true}, {"formula": "ZnI2", "space_group": "I4_1/acd", "share_of_atoms": 0.462, "formation_energy_eV_per_atom": -0.673, "structure_is_from": "the Materials Project"}], "energy_above_that_mixture_meV_per_atom": 3}, "structure": {"cell": {"a": 7.186, "b": 21.189, "c": 7.391, "beta": 109.19}, "sites": [["Cs", "4b", 0, 0.1206, 0], ["Zn", "2a", 0.3167, 0, 0.5974], ["Zn", "4b", 0.3887, 0.1963, 0.6489], ["I", "2a", 0.3912, 0, 0.9593], ["I", "2a", 0.9565, 0, 0.3818], ["I", "4b", 0.503, 0.0979, 0.4966], ["I", "4b", 0.4991, 0.3002, 0.5057], ["I", "4b", 0.5106, 0.1965, 1.0119]], "relaxed_in": "r²SCAN+rVV10", "before_relaxation": {"source": "a guess, made by putting other elements into another crystal's structure, and relaxing or resizing it with learned potentials", "space_group": "Cm", "cell": {"a": 7.329, "b": 21.383, "c": 7.8, "beta": 109.28}, "sites": [["Cs", "4b", 0, 0.133, 0], ["Zn", "2a", 0.2363, 0, 0.5225], ["Zn", "4b", 0.3534, 0.1929, 0.6232], ["I", "2a", 0.2588, 0, 0.856], ["I", "2a", 0.8971, 0, 0.2858], ["I", "4b", 0.4463, 0.0972, 0.4586], ["I", "4b", 0.4691, 0.2981, 0.4968], ["I", "4b", 0.4922, 0.1884, 0.9684]]}}, "notes_on_the_results": {"notes": ["The crystal's relaxation moved far from the starting structure.", "Through its 4 I, Zn1 shares corners with 2 Zn (Zn–I–Zn 104°). Through its 4 I, Zn2 shares corners with 3 Zn (Zn–I–Zn 104 to 106°). That count leaves out Cs.", "No moments survive from a start with parallel spins.", "The band gap is direct, at Γ."], "on_the_method": {"known_error": "On compounds with a large volume per atom in our tests, it missed measured formation enthalpies by 0.06 eV per atom and volumes by 1.7% on average. Its competing phases and elements may have used any of our builds. Put on one zero, their energies agreed within 0.13 meV per atom in nine of ten, but about one magnetic run in fifty ended in another state."}}, "run_times": {"relaxation_and_ground_state": ["The learned potential PET-MAD, first guess at the structure, which DFT may not use (13 atoms): 13 s on 4 vCPUs (AMD EPYC).", "Our DFT code, r²SCAN+rVV10 single point, 2 runs (13 atoms): 22 s (12 k-points) and 36 s (20 k-points, spin-polarised) on 4 vCPUs (Intel Xeon).", "Our DFT code, r²SCAN+rVV10 relaxation, 2 runs (13 atoms): 19 s (80 k-points, 2 steps) and 21 s (20 k-points, 7 steps) on 16 vCPUs (Intel Xeon).", "Our DFT code, r²SCAN+rVV10 single point with band energies, 2 runs (13 atoms, 20 k-points): 6 s (bands at 16 k-points) and 25 s (bands at 57 k-points) on 16 vCPUs.", "Our DFT code, r²SCAN+rVV10+SOC single point with band energies, 2 runs (13 atoms, 12 k-points): 37 s (bands at 11 k-points) and 47 s (with a search for the band edges over many further k-points) on 16 vCPUs (Intel Xeon).", "Together these used 46 vCPU-minutes."]}}